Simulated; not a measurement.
{"formula": "Ba2Zn4Ga", "space_group": "P2_1/m", "property": "plasma frequency and Fermi velocity", "method": {"name": "r²SCAN", "program": "The DFT code and BoltzTraP2 26.3.1", "known_error": "In our tests on 28 metals, its plasma frequencies missed the measured ones by 13% in the median and were mostly too high, most of all in the magnets Fe and FeSn, at 1.7 and 2.6 times the measured."}, "notes": ["BoltzTraP2 interpolated the bands from 1245 irreducible k-points. The sums over the Fermi surface are at 300 K, without spin–orbit coupling. The plasma frequency is Drude's, unscreened. All electrons are taken to have one mean free path λ, which isn't calculated. Correlations that make electrons heavier are left out."], "caution": "The crystal's structure or ground state is in some doubt; see the notes after the results.", "values": {"plasma_frequency_eV": 2.74, "rms_fermi_velocity_1e5_m_per_s": 3.5, "resistivity_times_mean_free_path_1e-16_ohm_m2": 25.1, "lowest_plasma_frequency_eV": 2.17, "highest_plasma_frequency_eV": 3.02, "resistivity_times_mean_free_path_along_best_axis_1e-16_ohm_m2": 20.8, "resistivity_times_mean_free_path_along_worst_axis_1e-16_ohm_m2": 37.2}, "structure": {"cell": {"a": 6.731, "b": 6.288, "c": 8.535, "beta": 97.81}, "sites": [["Ba", "2e", 0.0971, 0.25, 0.4093], ["Ba", "2e", 0.7887, 0.25, 0.9713], ["Zn", "2e", 0.3504, 0.25, 0.0944], ["Zn", "2e", 0.6298, 0.25, 0.572], ["Zn", "4f", 0.4303, 0.5421, 0.6914], ["Ga", "2e", 0.227, 0.25, 0.8021]], "relaxed_in": "r²SCAN", "starting_structure": "a calculated one from the Alexandria database"}, "ground_state": {"method": "r²SCAN", "program": "dft", "energy_above_hull_meV_per_atom": 62, "magnetic_order": "none"}, "notes_on_the_results": {"notes": ["The plasma frequency is 3.02 eV at 6° from the normal to the ab plane, 2.95 along b and 2.17 at 6° from a, with a root mean square of 2.74. On their own k-mesh, these sums have 0.60 states per eV and atom at the Fermi level.", "The resistivity times λ is 20.8 × 10⁻¹⁶ Ω m² at 5° from the normal to the ab plane, 22.5 along b and 37.2 at 5° from a, with a harmonic mean of 25.1.", "The remaining notes are on the crystal's structure and ground state.", "The crystal's relaxation moved far from the starting structure."]}, "run_times": {"this_property": ["r²SCAN single point with band energies, 7 runs (14 atoms, 150 k-points): from 11 s (bands at 66 k-points) to 54 s (bands at 438 k-points) on 16 vCPUs, summing to 3.8 min.", "BoltzTraP2, band interpolation and Boltzmann transport, 4 runs (14 atoms, 6 bands): from 2 s (66 irreducible k-points) to 7 s (1,245 irreducible k-points) on 4 vCPUs (AMD EPYC), summing to 13 s.", "Together these used 61 vCPU-minutes."]}}